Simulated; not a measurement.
{"formula": "Bi3CmS6", "space_group": "P2_1/m", "property": "Bader charges", "method": {"name": "r²SCAN+rVV10, with Bader's analysis of the density", "program": "our DFT code", "known_error": "In our tests on over 100 crystals, our DFT code's and VASP's mean charges of an element differed by 0.01 e in the median, and by about 0.3 e at most, in perchlorates, where our DFT code's match a calculation with all the electrons."}, "notes": ["Sites are numbered by element in the order of the structure's list, and are given only where an element's atoms differ by 0.05 e or more.", "A Bader charge is not an oxidation state: in a salt it's usually smaller, and in an alloy it also counts how the atoms share the space.", "Our own script averages the atoms' charges, and gives any maximum of the density on a bond between two like atoms of a non-metal or metalloid to those atoms.", "The values leave out spin–orbit coupling.", "The remaining notes are on the crystal's structure and ground state.", "Nearly all the compounds of Cm from which the hull is built are copies of like elements' compounds, so a missing competing phase is likelier than usual.", "Without spin–orbit coupling, the gap in r²SCAN+rVV10 of a compound of Pb, Bi or Po can be far wider than the real one, as it is in PbTe and Bi₂Te₃.", "With spin–orbit coupling a gap in r²SCAN+rVV10 is usually too narrow, so it needn't be nearer the real one than the gap without.", "r²SCAN+rVV10 can choose the wrong magnetic order, or give one to a crystal that really has none."], "caution": "The crystal's structure or ground state is in some doubt; see the notes after the results.", "values": {"mean_charges_e": {"Bi": 1.37, "Cm": 1.87, "S": -1.0}, "charges_of_unlike_sites_e": {"S1": -0.87, "S2": -0.93, "S3": -1.13, "S4": -1.06, "S5": -0.94, "S6": -1.04}, "mean_basin_volumes_Å3": {"Bi": 22.7, "Cm": 19.2, "S": 27.7}}, "structure": {"cell": {"a": 11.445, "b": 3.971, "c": 11.586, "beta": 105.66}, "sites": [["Bi", "2e", 0.0719, 0.25, 0.1659], ["Bi", "2e", 0.3454, 0.25, 0.9096], ["Bi", "2e", 0.8084, 0.25, 0.5152], ["Cm", "2e", 0.4614, 0.25, 0.313], ["S", "2e", 0.0308, 0.25, 0.3827], ["S", "2e", 0.0874, 0.25, 0.9099], ["S", "2e", 0.3927, 0.25, 0.5391], ["S", "2e", 0.5694, 0.25, 0.8842], ["S", "2e", 0.6938, 0.25, 0.2469], ["S", "2e", 0.7356, 0.25, 0.7135]], "relaxed_in": "r²SCAN+rVV10", "starting_structure": "a guess, made by putting other elements into another crystal's structure, with its cell estimated from like compounds, by learned potentials and a fit to DFT's volumes"}, "ground_state": {"method": "r²SCAN+rVV10", "program": "our DFT code", "energy_above_hull_meV_per_atom": 10, "magnetic_order": "antiferromagnetic"}, "notes_on_the_results": {"notes": ["The remaining notes are on the crystal's structure and ground state.", "The ground state's band edges weren't searched for again with spin–orbit coupling, so its gap with that may be too wide."]}, "run_times": {"this_property": ["Our DFT code, r²SCAN+rVV10 single point with Bader charges (40 atoms, 40 k-points, spin-polarised): 3.3 min on 16 vCPUs (Intel Xeon)."]}}